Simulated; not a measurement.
{"formula": "MoCoB", "space_group": "Pnma", "property": "dilute substitutional solute", "of": {"solute": "Cu"}, "method": {"name": "r²SCAN supercell, relaxed in a fixed cell and corrected for its strain", "program": "dft", "known_error": "In pure non-magnetic metals, plain r²SCAN missed 22 measured heats of solution by 0.13 eV on average and up to 0.5, 32 changes of volume by 0.6 Å³ and up to 3.8, with transition metals' the worst, and 18 bindings with a vacancy by 0.07 eV and up to 0.2, and all three heats at saturation were 0.3 to 0.7 eV too high; no compound was checked."}, "notes": ["One atom of Cu took the place of one of Co or Mo or B in a supercell of 72 atoms that repeats every 9.3 Å, and the atoms were relaxed in the fixed cell. Each of three unlike sites was calculated.", "The remaining notes are on the crystal's structure and ground state.", "r²SCAN puts the magnetic metals Cr, Fe and Co too low in energy beside many of their compounds, so one that has been made can seem unstable, most of all where that element is among its competing phases."], "values": {"replaces": "Co", "heat_of_solution_from_its_element_eV": 0.89, "chemical_potential_of_the_replaced_atom_for_that_heat_from_its_element_eV": 0.0, "heat_of_solution_at_saturation_eV": 0.89, "change_of_volume_Å3_per_solute_atom": 1.5}, "structure": {"cell": {"a": 5.708, "b": 3.223, "c": 6.565}, "sites": [["Mo", "4c", 0.027, 0.25, 0.174], ["Co", "4c", 0.143, 0.25, 0.5577], ["B", "4c", 0.2732, 0.25, 0.8755]], "relaxed_in": "r²SCAN", "starting_structure": "a measured one from the Crystallography Open Database"}, "ground_state": {"method": "r²SCAN", "program": "dft", "energy_above_hull_meV_per_atom": 5, "magnetic_order": "none"}, "notes_on_the_results": {"notes": ["Its heat of solution on Co is 0.89 eV, counted from fcc Cu (space group Fm-3m). That is for the growth of the host that favours the solute most, with a chemical potential, counted from the element at 0 K, of 0.00 eV for Co, in equilibrium with elemental Co. The heat would be 1.81 eV on Mo and 2.42 eV on B, in the growth that favours each. So those differences needn't be site preferences. The Cu prefers the site of Co to that of Mo by 0.92 eV where the host is grown poorest in Co or Mo, and the site of Co to that of Mo by 1.50 eV where it is poorest in B. None of the compounds of Cu that were calculated would form first in that growth, so the heat at saturation is the same. The higher the heat at saturation, the less dissolves.", "With the Cu on Co, relaxing moves the nearest atoms: 4 B by 0.05 Å outwards; 2 Co by 0.01 Å inwards. The Cu stays on the site, and as nearest neighbours has 4 B at 2.11 to 2.26 Å and 2 Co at 2.42 Å. By the cell's stress and the host's bulk modulus, each atom of Cu would swell the crystal by 1.5 Å³, or 15% of a mean atom's volume. The Cu has next to no moment.", "On Mo the Cu would change the volume by −1.3 Å³, and has 5 B at 2.35 to 2.46 Å, 6 Co at 2.54 to 2.58 Å and 2 Mo at 2.80 Å. On B it would change the volume by +7.4 Å³, and has 4 Co at 2.24 to 2.32 Å and 5 Mo at 2.42 to 2.47 Å.", "No site between the atoms was calculated. Each cell was relaxed again after the Cu had been pushed 0.3 Å off its place, so that no symmetry could hold it. That gained no more than 0.02 eV. A lower form may still have been missed. Zero-point motion and the entropy of vibrations are left out."]}, "run_times": {"this_property": ["Choice of a supercell: 2 s on 16 vCPUs (AMD EPYC).", "r²SCAN single point, 9 runs: from 48 s (12 atoms, 1,470 k-points) to 17 min (72 atoms, 245 k-points, spin-polarised) on 16 vCPUs (AMD EPYC), summing to 43 min.", "r²SCAN relaxation in a fixed cell, 10 runs (72 atoms, 24 k-points): from 71 s (4 steps) to 6.0 min (spin-polarised, 9 steps) on 16 vCPUs (AMD EPYC), summing to 20 min.", "Together these used 17 vCPU-hours.", "Its runs, timed or not, include those on the perfect crystal, but not any shared ones behind its elements' energies and its competing phases."]}}